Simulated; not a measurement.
{"formula": "In2(CN2)3", "space_group": "R-3c", "property": "point defect", "of": {"defect": "S on N's site"}, "method": {"name": "HSE06 supercell at one k-point, with the atoms held where r²SCAN left them after a search in PBEsol, and corrected for its size", "program": "VASP 6.6.1, with our DFT code for the band gap and the permittivities, and pydefect 0.10.1 for the correction"}, "notes": ["Charges from +1 to −1 were calculated, in a supercell of 66 atoms whose images lie 10.3 Å apart. There, at one mean-value k-point, away from Γ, VASP relaxed ten defect structures with PBEsol, and then, with r²SCAN, the best at each charge that the defect held. A relaxation stops, often at its first step in the second functional, once it is predicted to gain under 4 meV more in the first or 8 meV in the second, and that gain is counted. One that runs out of steps may have up to 50 meV left. The size correction (after Kumagai and Oba) uses a static permittivity of 6.3 to 14.2 by axis.", "Only the nearest neighbours are listed, so longer bonds may be left out.", "The remaining notes are on the crystal's structure and ground state.", "The gap in r²SCAN is typically 20 to 30% too narrow, by our tests."], "caution": "Some of these results are doubtful; see the notes after them.", "values": {"host_band_gap_eV": 3.37, "stable_charges": null, "transition_levels": [{"charges": "+1/0", "above_valence_band_eV": null, "below_conduction_band_eV": null}, {"charges": "0/-1", "above_valence_band_eV": null, "below_conduction_band_eV": null}]}, "structure": {"cell": {"a": 6.094, "c": 28.914}, "sites": [["In", "12c", 0, 0, 0.1638], ["C", "18e", 0.303, 0, 0.25], ["N", "36f", 0.0047, 0.3987, 0.9574]], "relaxed_in": "r²SCAN", "starting_structure": "a calculated one from the Alexandria database"}, "ground_state": {"method": "r²SCAN", "program": "our DFT code", "energy_above_hull_meV_per_atom": 0, "magnetic_order": "none"}, "notes_on_the_results": {"notes": ["VASP then ran HSE06 on four of the defect's structures and on the perfect cell, with the atoms held. Those are the states that were stable in r²SCAN or might become so, and the hybrid hasn't tested any other charge. The valence-band top is the perfect cell's highest level, moved by r²SCAN's step from its k-point to the true top, and the gap of 3.4 eV is HSE06's by our DFT code.", "As the Fermi level rises through the gap, the defect's charge seems to go from +1 to 0, then −1. (+1/0) isn't settled: at a charge of 0, the study in r²SCAN, with self-interaction taken out, traps its electron, and the hybrid binds it less than that study does, and by under 0.6 eV if at all, on a structure from that study. Whatever that state's energy, the charges +1 and −1 cross 3.02 eV above the valence-band top and 0.35 eV below the conduction-band bottom, so the donor level is at least that deep. (0/−1) isn't settled: at a charge of 0, the study in r²SCAN, with self-interaction taken out, traps its electron, and the hybrid binds it less than that study does, and by under 0.6 eV if at all, on a structure from that study. The charge of −1 may not be stable at all, since the state at a charge of 0 may lie lower.", "Counting from the valence-band top, the study from r²SCAN's energies, in the same gap, has (+1/0) at 2.25 eV. That study's energy at a charge of 0 isn't plain r²SCAN's, whose self-interaction tends to spread a carrier. The trapped electron's energy is taken from its orbital, as calculated in the same structure without that carrier. Not all of that study's levels are settled.", "At a charge of +1, it has 1 C at 1.60 Å, where N had 1 C at 1.22 Å, and lies 1.1 Å off the site. At a charge of −1, it has 1 C at 1.77 Å and 1 In at 2.52 Å, where N had 1 C at 1.22 Å and 1 In at 2.21 Å, and lies 1.3 Å off the site.", "With self-interaction taken out, the study in r²SCAN traps an electron 1.11 eV from the conduction-band bottom, at a charge of 0. Methods can differ by half an eV or more on such a carrier, even on one structure.", "These further numbers aren't settled. A state at a charge of 0 isn't counted, since a carrier is bound less than in r²SCAN with its self-interaction taken out. If it is counted, then by HSE06's own states, at +1, 0 and −1, (+1/0) lies 0.50 eV below the conduction-band bottom, and (0/−1) lies 0.19 eV below the conduction-band bottom.", "No starting structure put a second electron into the first one's distortion, so a state with two may lie lower than any here, which would deepen its level or add one.", "HSE06 often makes so wide a gap too narrow, by a few tenths of an eV or, in the widest, by over 2 eV, so levels may lie further from one edge or both than is given, and one just inside the true gap may be missed."], "on_the_method": {"known_error": "Twenty donors' levels were 0.13 eV from measured ones on average, but the eight deeper than 0.1 eV were 0.3 off and the worst 1.2."}}, "run_times": {"this_property": ["Our DFT code, r²SCAN single point (22 atoms, 32 k-points): 6 s on 4 vCPUs (Intel Xeon Platinum 8375C).", "Our DFT code, HSE06 single point with band energies (22 atoms, 32 k-points, bands at 1 k-point): 28 s on 16 vCPUs (AMD EPYC).", "Our DFT code, r²SCAN single point with band energies (22 atoms, 64 k-points, bands at 4 k-points): 2 s on one H100 GPU.", "Our DFT code, r²SCAN DFPT Γ-point phonons, permittivity and Born charges with their ground state (22 atoms, 49 k-points, further k-points of its own for the field's response): 2.1 min on 4 vCPUs (AMD EPYC).", "pydefect, finite-size charge corrections, 14 runs: 2 to 3 s each on 4 vCPUs, summing to 32 s.", "Its runs, timed or not, include those on the perfect crystal, and the semilocal search for the defect's structures."]}}